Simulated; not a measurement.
{"formula": "Fe5Al4", "space_group": "I4/mmm", "property": "relaxed structure and formation energy", "method": {"name": "r²SCAN", "program": "dft", "known_error": "On magnetic metals in our tests, it missed measured formation enthalpies by 0.08 eV per atom and volumes by 2% on average. Its competing phases and elements may have used one too. Put on one zero, their energies agreed within 0.13 meV per atom in nine of ten, but about one magnetic run in fifty ended in another state."}, "notes": ["A learned potential took the relaxation's first steps, and DFT finished it. No distortion of lower symmetry was looked for, except any that an order of spins or orbitals brings, so the crystal may be unstable against one.", "The hull is built from a list of measured and predicted phases of these elements, in the same method. Most of those were relaxed by a learned potential and then loosely by DFT, which in a few left the potential's cell as it was.", "In our tests the cohesive energies of 22 transition metals missed by 0.4 eV per atom on average, and a compound carries its elements' errors in proportion.", "The states at the Fermi level are averaged over about 0.1 eV.", "A label such as Fe1 counts that element's sites, in the structure's order.", "The formation energy is relative to ferromagnetic bcc Fe and fcc Al.", "Our list of phases has no other structure of this formula, so none was compared.", "r²SCAN puts the magnetic metals Cr, Fe and Co too low in energy beside many of their compounds, so one that has been made can seem unstable, most of all where that element is among its competing phases. In our tests, the formation energies of CoSb, Co₂P, Zr₂Co, HfCo₂, FeGe, FeSi and Cr₃Si lay about 0.1 to 0.2 eV per atom above measured ones, but those of Pt's alloys with Cr or Fe (CrPt₃, FePt, FePt₃ and Fe₃Pt) lay about as far below.", "r²SCAN can give a metal moments that are too large, or that the real one lacks, and can choose the wrong order."], "values": {"formation_energy_eV_per_atom": -0.167, "energy_above_hull_meV_per_atom": 71, "cohesive_energy_eV_per_atom": 4.36, "band_gap_eV": 0.0, "states_at_fermi_level_per_eV_per_atom": 0.49, "unenhanced_sommerfeld_coefficient_mJ_per_K2_per_mol_of_atoms": 1.15, "density_g_per_cm3": 5.53, "volume_Å3_per_atom": 12.93, "magnetic_order": "ferromagnetic", "kind_of_order_is_decided_in_this_method": true, "net_moment_μB_per_formula_unit": 12.44, "dimensions_of_bonding": 3, "is_polar": false, "nearest_neighbours_Å": {"Fe–Al": 2.51, "Fe–Fe": 2.54}, "neighbours": {"Fe1": "8 Fe at 2.61 Å and 4 Al at 2.63 Å [cuboctahedron]", "Fe2": "6 Al (4 at 2.51 and 2 at 2.75 Å) and 6 Fe (2 at 2.54, 2 at 2.61 and 2 at 2.81 Å) [cuboctahedron]", "Al": "7 Fe (4 at 2.51, 1 at 2.63 and 2 at 2.75 Å) and 5 Al (4 at 2.74 and 1 at 3.05 Å)"}, "lowest_mixture_of_other_formulas": [{"formula": "Fe2Al", "space_group": "P-3m1", "share_of_atoms": 0.533, "formation_energy_eV_per_atom": -0.227, "structure_is_from": "Alexandria"}, {"formula": "Fe3Al4", "space_group": "C2/m", "share_of_atoms": 0.467, "formation_energy_eV_per_atom": -0.251, "structure_is_by_analogy": true}], "energy_above_that_mixture_meV_per_atom": 71}, "structure": {"cell": {"a": 8.308, "c": 3.371}, "sites": [["Fe", "2a", 0, 0, 0], ["Fe", "8h", 0.3307, 0.3307, 0], ["Al", "8i", 0.3163, 0, 0]], "relaxed_in": "r²SCAN", "before_relaxation": {"source": "a calculated one from the Alexandria database", "space_group": "I4/mmm", "cell": {"a": 8.157, "c": 3.471}, "sites": [["Fe", "2a", 0, 0, 0], ["Fe", "8h", 0.3325, 0.3325, 0], ["Al", "8i", 0.3136, 0, 0]]}}, "run_times": {"relaxation_and_ground_state": ["The learned potential PET-OMat, first guess at the structure, which DFT may not use (9 atoms): 5 s on 4 vCPUs (AMD EPYC).", "r²SCAN single point, 9 runs: from 5 s (9 atoms, 375 k-points, light settings) to 30 s (18 atoms, 192 k-points, spin-polarised, light settings) on 4 vCPUs, summing to 2.5 min.", "r²SCAN single point, 6 runs (spin-polarised): from 6 s (18 atoms, 192 k-points, light settings) to 50 s (36 atoms, 192 k-points, light settings) on 16 vCPUs (AMD EPYC), summing to 90 s.", "r²SCAN single point (36 atoms, 240 k-points, spin-polarised): 4 s on one H100 GPU.", "r²SCAN relaxation (9 atoms, 375 k-points, spin-polarised, 7 steps): 24 s on 4 vCPUs (Intel Xeon Platinum 8488C).", "r²SCAN relaxation, 3 runs (spin-polarised): from 10 s (9 atoms, 1,029 k-points, 5 steps) to 73 s (36 atoms, 100 k-points, 12 steps) on 16 vCPUs (AMD EPYC), summing to 94 s.", "r²SCAN relaxation, 3 runs (spin-polarised): from 4 s (36 atoms, 90 k-points, 3 steps) to 5 s (18 atoms, 180 k-points, 11 steps) on one H100 GPU, summing to 13 s.", "r²SCAN single point (9 atoms, 375 k-points, spin-polarised, light settings): 23 s on 4 vCPUs (Intel Xeon 6975P-C).", "r²SCAN single point with band energies (9 atoms, 1,029 k-points, bands at 229 k-points, spin-polarised): 20 s on 16 vCPUs (AMD EPYC).", "Together these used 68 vCPU-minutes and 17 s of an H100."]}}